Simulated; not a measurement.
{"formula": "Ca2NiTiO6", "space_group": "R-3", "property": "relaxed structure and formation energy", "method": {"name": "r²SCAN+U (U = 2.4 eV on Ni and 1.4 eV on Ti)", "program": "dft", "known_error": "On oxides and halides with a U in our tests, it missed measured formation enthalpies by 0.03 eV per atom and volumes by 1% on average. Its competing phases and elements may have used any of our builds. Put on one zero, their energies agreed within 0.13 meV per atom in nine of ten, but about one magnetic run in fifty ended in another state."}, "notes": ["A learned potential took the relaxation's first steps, and DFT finished it. No distortion of lower symmetry was looked for, except any that an order of spins or orbitals brings, so the crystal may be unstable against one.", "The hull is built from a list of measured and predicted phases of these elements, in the same method. Most of those were relaxed by a learned potential and then loosely by DFT, which in a few left the potential's cell as it was.", "The energies of the metals with a U, and of O₂, F₂ and Cl₂, each have a shift that is fitted to measured formation enthalpies.", "Through its 9 O, Ca shares faces with 1 Ni and 1 Ti, edges with 6 Ca, 3 Ni and 3 Ti, and corners with 6 Ca. Through its 6 O, Ni shares faces with 2 Ca, edges with 6 Ca, and corners with 6 Ti. Through its 6 O, Ti shares faces with 2 Ca, edges with 6 Ca, and corners with 6 Ni.", "The formation energy is relative to fcc Ca, Ni's fitted energy, Ti's fitted energy and O₂'s fitted energy.", "Our list of phases has no other structure of this formula, so none was compared.", "In a compound of low-spin Fe, Co or Ni without moments, the gap in r²SCAN+U can be too wide as well as too narrow."], "structure": {"cell": {"a": 5.331, "c": 12.808}, "sites": [["Ca", "6c", 0, 0, 0.2479], ["Ni", "3a", 0, 0, 0], ["Ti", "3b", 0, 0, 0.5], ["O", "18f", 0.008, 0.442, 0.7489]], "relaxed_in": "r²SCAN+U (U = 2.4 eV on Ni and 1.4 eV on Ti)", "before_relaxation": {"source": "a calculated one from the Alexandria database", "space_group": "R-3", "cell": {"a": 5.379, "c": 12.927}, "sites": [["Ca", "6c", 0, 0, 0.2479], ["Ni", "3a", 0, 0, 0], ["Ti", "3b", 0, 0, 0.5], ["O", "18f", 0.0078, 0.4401, 0.7491]]}}, "values": {"formation_energy_eV_per_atom": -2.602, "energy_above_hull_meV_per_atom": 52, "band_gap_eV": 1.09, "gap_is_direct": true, "least_direct_gap_eV": 1.09, "density_g_per_cm3": 4.47, "volume_Å3_per_atom": 10.51, "magnetic_order": "none", "dimensions_of_bonding": 3, "is_polar": false, "nearest_neighbours_Å": {"Ni–O": 1.86, "Ti–O": 1.94, "Ca–O": 2.34}, "neighbours": {"Ca": "9 O (3 at 2.34, 3 at 2.62 and 3 at 2.68 Å) [3 more O at 3.00 Å]", "Ni": "6 O at 1.86 Å [NiO₆ octahedron]", "Ti": "6 O at 1.94 Å [TiO₆ octahedron]", "O": "1 Ni at 1.86 Å, 1 Ti at 1.94 Å (Ni–O–Ti 160°) and 3 Ca (1 at 2.34, 1 at 2.62 and 1 at 2.68 Å)"}, "shortest_distances_of_other_pairs_Å": {"Ca–Ni": 3.18, "Ca–Ti": 3.23, "Ca–Ca": 3.72, "Ni–Ti": 3.75}, "lowest_mixture_of_other_formulas": [{"formula": "CaTiO3", "space_group": "Pnma", "share_of_atoms": 0.5, "formation_energy_eV_per_atom": -3.455, "structure_is_from": "the Materials Project"}, {"formula": "CaO2", "space_group": "C2/c", "share_of_atoms": 0.244, "formation_energy_eV_per_atom": -2.259, "structure_is_from": "OQMD"}, {"formula": "Ni7O8", "space_group": "Fm-3m", "share_of_atoms": 0.188, "formation_energy_eV_per_atom": -1.166, "structure_is_from": "our own calculations"}, {"formula": "Ca3Ni2O6", "space_group": "R-3c", "share_of_atoms": 0.069, "formation_energy_eV_per_atom": -2.285, "structure_is_by_analogy": true}], "energy_above_that_mixture_meV_per_atom": 52}, "notes_on_the_results": {"notes": ["No moments survive from a start with parallel spins.", "Occupations of the d shells' natural orbitals, out of 1 for each spin, with U = 2.4 eV on Ni and 1.4 eV on Ti: Ni, 1.00 × 3, 0.52 × 2 in both spins; Ti, 0.28 × 2, 0.20, 0.19 × 2 in both spins.", "The band gap is direct, at the zone-boundary point k = (0, 0.5, 1). Here k is in the reciprocal axes of the conventional cell."]}, "run_times": {"relaxation_and_ground_state": ["The learned potential PET-OMat, first guess at the structure, which DFT may not use (10 atoms): 10 s on 4 vCPUs (AMD EPYC).", "r²SCAN+U single point, 8 runs (10 atoms): from 12 s (7×7×7 k-mesh) to 35 s (80 k-points, spin-polarised) on 4 vCPUs (AMD EPYC), summing to 3.0 min.", "r²SCAN+U relaxation (10 atoms, 98 k-points, 5 steps): 13 s on 4 vCPUs (AMD EPYC).", "r²SCAN+U search for the lowest filling of the orbitals (10 atoms, 3×3×3 k-mesh, spin-polarised, light settings): 22 s on 4 vCPUs (AMD EPYC).", "r²SCAN+U single point with band energies, 2 runs (10 atoms, 7×7×7 k-mesh): 11 s (bands at 10 k-points) and 22 s (bands at 91 k-points) on 4 vCPUs (AMD EPYC).", "Together these used 17 vCPU-minutes."]}}